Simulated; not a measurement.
{"formula": "La2Pd", "space_group": "Pnma", "property": "plasma frequency and Fermi velocity", "method": {"name": "r²SCAN", "program": "The DFT code and BoltzTraP2 26.3.1", "known_error": "In our tests on 28 metals, its plasma frequencies missed the measured ones by 13% in the median and were mostly too high, most of all in the magnets Fe and FeSn, at 1.7 and 2.6 times the measured."}, "notes": ["BoltzTraP2 interpolated the bands from 720 irreducible k-points. The sums over the Fermi surface are at 300 K, without spin–orbit coupling. The plasma frequency is Drude's, unscreened. All electrons are taken to have one mean free path λ, which isn't calculated. Correlations that make electrons heavier are left out."], "values": {"plasma_frequency_eV": 2.77, "rms_fermi_velocity_1e5_m_per_s": 2.88, "resistivity_times_mean_free_path_1e-16_ohm_m2": 19.4, "lowest_plasma_frequency_eV": 2.17, "highest_plasma_frequency_eV": 3.28, "resistivity_times_mean_free_path_along_best_axis_1e-16_ohm_m2": 14.5, "resistivity_times_mean_free_path_along_worst_axis_1e-16_ohm_m2": 31.3}, "structure": {"cell": {"a": 7.345, "b": 5.237, "c": 9.126}, "sites": [["La", "4c", 0.0014, 0.25, 0.1671], ["La", "4c", 0.1438, 0.25, 0.5979], ["Pd", "4c", 0.2434, 0.25, 0.9225]], "relaxed_in": "r²SCAN", "starting_structure": "a calculated one from the Alexandria database"}, "ground_state": {"method": "r²SCAN", "program": "dft", "energy_above_hull_meV_per_atom": 24, "magnetic_order": "none"}, "notes_on_the_results": {"notes": ["The plasma frequency is 3.28 eV along a, 2.76 along b and 2.17 along c, with a root mean square of 2.77. On their own k-mesh, these sums have 1.04 states per eV and atom at the Fermi level.", "The resistivity times λ is 14.5 × 10⁻¹⁶ Ω m² along a, 18.6 along b and 31.3 along c, with a harmonic mean of 19.4."]}, "run_times": {"this_property": ["r²SCAN single point with band energies, 7 runs (12 atoms, 144 k-points): from 15 s (bands at 48 k-points) to 57 s (bands at 720 k-points) on 16 vCPUs (AMD EPYC), summing to 3.6 min.", "BoltzTraP2, band interpolation and Boltzmann transport, 4 runs (12 atoms, 10 bands): from 2 s (48 irreducible k-points) to 5 s (720 irreducible k-points) on 4 vCPUs (AMD EPYC), summing to 12 s.", "Together these used 58 vCPU-minutes."]}}